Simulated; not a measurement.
{"formula": "Ca3B2N4", "space_group": "Pnnm", "property": "lattice thermal conductivity", "of": {"temperature_K": 600}, "method": {"name": "the phonons' Boltzmann equation with three-phonon, four-phonon and isotope scattering, and wave-like tunnelling between branches, on forces from r²SCAN", "program": "The DFT code, phono3py 4.13 and FourPhonon 1.3, with our own scripts for the force constants", "known_error": "In our tests near 300 K, some in PBEsol, crystals that were too anharmonic for this method or had imaginary modes came out at 0.3 to 4 times the measured value."}, "notes": ["The crystal is taken as perfectly ordered, and any mixing of its elements on one kind of site, as in a solid solution, would usually lower the conductivity, and greatly if their masses differ widely.", "An element's sites are numbered in the order in which the structure lists them.", "Wavevectors q are in the reciprocal axes of the conventional cell.", "The remaining notes are on the crystal's structure and ground state.", "The gap in r²SCAN is typically 20 to 30% too narrow, by our tests."], "caution": "Some of these results are doubtful; see the notes after them.", "structure": {"cell": {"a": 7.354, "b": 10.429, "c": 10.191}, "sites": [["Ca", "2a", 0, 0, 0], ["Ca", "2b", 0, 0, 0.5], ["Ca", "2c", 0, 0.5, 0], ["Ca", "4g", 0.2471, 0.2416, 0], ["Ca", "8h", 0.0096, 0.7394, 0.2536], ["B", "4g", 0.259, 0.7399, 0], ["B", "8h", 0.238, 0.0043, 0.2553], ["N", "4g", 0.0773, 0.7457, 0], ["N", "4g", 0.4392, 0.728, 0], ["N", "8h", 0.2067, 0.1031, 0.1762], ["N", "8h", 0.2337, 0.4082, 0.1602]], "relaxed_in": "r²SCAN", "starting_structure": "a calculated one from the Alexandria database"}, "values": {"conductivity_W_per_m_K": null}, "ground_state": {"method": "r²SCAN", "program": "dft", "energy_above_hull_meV_per_atom": 0, "magnetic_order": "none"}, "notes_on_the_results": {"notes": ["The conductivity isn't settled, since the calculation gives its phonons a mean width of 11.2% of their frequencies, which is too wide for the method, whose limit is 8%. That width may be the method's error, since the crystal has stiff bonds, with phonons up to 1824 cm⁻¹, and where such bonds swing, as in a molecular ion, this method can overstate four-phonon scattering. Without four-phonon scattering, whose calculated rates are unsure once they are so high, the mean width would be 5.4%. The fitted force constants give no imaginary phonon.", "The solution itself came to 1.15 W/(m K), as a mean over directions. That and the figures below may be far off, and count as no values. In our tests, crystals that were too anharmonic mostly came out at 0.4 to 0.9 times their measured conductivities, but CuI at 4 times. The force constants were fitted to the forces in 36 randomly displaced supercells, with Born charges found by perturbation theory with r²SCAN.", "By direction, the solution came to 1.11 W/(m K) along a, 1.16 along b and 1.17 along c.", "The heat capacity is 2.49 MJ/(m³ K). In displacements as large as classical thermal motion's, the cubic forces are 22% of the harmonic ones. The strongest bonds set that figure, which says little of a loosely held atom. Over all the modes, most of which carry little heat, the phonons' widths are on average 11.2% of their frequencies, and would be 5.4% without four-phonon scattering. Four-phonon collisions make 19% of the scattering of those that carry the heat.", "Half of the heat is carried by phonons below 66 cm⁻¹, and nine tenths below 333, in a spectrum that reaches 1824 and whose widest gap runs from 1126 to 1739. Half is carried by free paths of over 4.2 nm, in modes that hold 0.45% of the heat capacity. Half is carried by phonons that are faster than 3.6 km/s, and half by those that live longer than 1.2 ps. These medians follow whichever modes still carry the heat, so more scattering can raise them.", "By frequency, in steps of 50 cm⁻¹ from zero, the shares of the heat are 34, 37, 9, 3, 2, 4, 4 and 4%, with 5% above 400. By branch, counted from the lowest at each wavevector, the first 6 carry 22, 27, 17, 2, 1 and 1%, and the other 156 together 31%.", "These are the 8 modes with the largest shares of the heat on this mesh of 125 wavevectors, each with its number of equivalent wavevectors, its frequency, speed and lifetime, and their joint share: branch 2 at q = (0, 1/5, 0), ×2, 33 cm⁻¹, 5.0 km/s, 5.4 ps, 4.0%; branch 3 at q = (0, 0, 1/5), ×2, 48 cm⁻¹, 7.1 km/s, 2.4 ps, 3.7%; branch 2 at q = (0, 0, 1/5), ×2, 33 cm⁻¹, 4.8 km/s, 4.6 ps, 3.3%; branch 3 at q = (0, 1/5, 0), ×2, 49 cm⁻¹, 7.3 km/s, 2.1 ps, 3.3%; branch 2 at q = (1/5, 1/5, 1/5), ×8, 64 cm⁻¹, 4.1 km/s, 1.6 ps, 3.2%; branch 3 at q = (1/5, 0, 0), ×2, 76 cm⁻¹, 6.7 km/s, 1.4 ps, 2.9%; branch 1 at q = (1/5, 1/5, 0), ×4, 49 cm⁻¹, 4.2 km/s, 2.3 ps, 2.9%; branch 1 at q = (0, 0, 1/5), ×2, 26 cm⁻¹, 3.9 km/s, 6.1 ps, 2.8%. The modes nearest Γ also stand for the longer waves that the mesh misses, so their shares, and those of the lowest frequencies, depend on the mesh. The four-phonon rates are sampled at random, so the lifetime and share of a mode that is scattered mostly that way can be far off.", "It would be 12% higher without four-phonon scattering, 1% higher with one isotope of each element, and the same by relaxation times. Tunnelling between modes gives 63% of it, or 0.72 W/(m K), which is left out of the shares of the heat above. Our own correction for the longest sound waves, which phono3py's mesh samples poorly, gives 7% of the conductivity. In grains of 100 nm, whose walls scatter every phonon, it is 1.12 W/(m K), or 97% as much. That includes 0.72 W/(m K) of tunnelling, which was calculated again with the walls' scattering added to the modes' widths. Of the heat in those grains, tunnelling aside, half is carried below 71 cm⁻¹ and nine tenths below 344, and the lowest three branches carry 63%. With tunnelling, the conductivity within such a grain is 1.09 W/(m K) along a, 1.12 along b and 1.13 along c. Tunnelling isn't calculated again for the mean values without four-phonon scattering and with one isotope of each element, but is held at 0.72 W/(m K).", "By the fitted force constants, the lowest optical mode at Γ is 84 cm⁻¹, moving the atoms mostly along a, with 73% of its kinetic energy on Ca (31% on Ca2 and 25% on Ca3) and 22% on N (14% on N4); and the lowest mode of the waves that double the cell, at q = (0, 1/2, 0), is 54 cm⁻¹, moving the atoms mostly along a, with 64% of its kinetic energy on Ca (29% on Ca5 and 13% on Ca4) and 27% on N (10% on N4). A mode can be low because its atoms are heavy, so these shares needn't show which atom is held most loosely.", "At 600 K its phonons are strongly damped. Heat then also shifts their frequencies, which is left out, and can change the value by a third or more. The widths and the four-phonon share may be too high, and the conductivity too low, since the crystal has stiff bonds, with phonons up to 1824 cm⁻¹, and where such bonds swing, as in a molecular ion, this method can overstate four-phonon scattering.", "A separate calculation of its harmonic spectrum, by frozen waves, found no imaginary mode at its own wavevectors."]}, "run_times": {"this_property": ["Drawing of randomly displaced supercells: 4 s on 4 vCPUs (AMD EPYC).", "r²SCAN single point, 40 runs: from 14 s (162 atoms, 1 k-point) to 2.0 min (270 atoms, 2 k-points) on 16 vCPUs (Intel Xeon), summing to 29 min.", "r²SCAN DFPT permittivity and Born charges with their ground state (54 atoms, 24 k-points, further k-points of its own for the field's response): 72 s on 16 vCPUs (Intel Xeon).", "phono3py and FourPhonon, phonon Boltzmann transport with three-phonon scattering and randomly sampled four-phonon processes, after a fit of force constants to given forces (54 atoms, 125 three-phonon q-points): 12 min on 16 vCPUs (Intel Xeon).", "Together these used 11 vCPU-hours."]}}